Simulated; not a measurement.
{"formula": "TbN", "space_group": "Fm-3m", "property": "surface energy and band edges", "of": {"face": "(3 1 1)", "termination": "half a plane of Tb, with N at 0.74 Å beneath it as cut"}, "method": {"name": "r²SCAN on a slab, with HSE06 for the band edges that are marked so", "program": "our DFT code", "known_error": "In our tests on ten faces, ionisation energies were on average 0.4 eV off in HSE06 and 0.8 in r²SCAN, and up to 1.1 and 1.7 too low (MgO), and seven faces' affinities 0.3 and 0.4 eV off on average, and up to 0.9 and 1.2; the surface energy is untested."}, "notes": ["The cut leaves half of one plane on each side, and a face that ends in a whole plane can have very different values.", "The cut breaks 24.8 Tb–N (2.46 Å) bonds per nm², for the two new faces together.", "The band edges leave out the 4f levels of Tb, which may really lie in the gap and set the ionisation energy or the affinity.", "The slab is bare and stoichiometric. A learned potential (PET-OMat) chose its cut and starting positions, from which r²SCAN relaxed it, with its middle held. A reconstruction may have been missed.", "The remaining notes are on the crystal's structure and ground state.", "Tb is calculated as trivalent, with its 4f electrons held in the core, so their moment and levels are left out. Its PAW file is pslibrary's, regenerated with an added f projector that was set by agreement with VASP."], "caution": "The crystal's structure or ground state is in some doubt; see the notes after the results.", "values": {"surface_energy_J_per_m2": 1.85, "ionisation_energy_eV": 2.45, "electron_affinity_eV": 2.14, "ionisation_energy_hse06_eV": 2.69, "electron_affinity_hse06_eV": 1.9, "gap_at_face_eV": 0.31, "tensile_surface_stress_averaged_over_directions_N_per_m": 0.2, "outer_atoms_move_out_from_slab_middle_A": {"Tb": -0.12}}, "structure": {"cell": {"a": 4.926}, "sites": [["Tb", "4a", 0, 0, 0], ["N", "4b", 0.5, 0.5, 0.5]], "relaxed_in": "r²SCAN", "starting_structure": "a measured one from the Crystallography Open Database", "slab": {"atoms": 56, "thickness_A": 20.8, "surface_cell": {"a": 6.03, "b": 6.97, "gamma": 73.2}}}, "ground_state": {"method": "r²SCAN", "program": "our DFT code", "energy_above_hull_meV_per_atom": 0, "magnetic_order_without_4f_moments": "none"}, "notes_on_the_results": {"notes": ["The remaining notes are on the crystal's structure and ground state.", "In r²SCAN, a gap as narrow as this crystal's is often half the real one, or less."]}, "run_times": {"this_property": ["The learned potential PET-OMat, first guess at the structure, which DFT may not use (2 atoms): 17 s on 4 vCPUs (Intel Xeon).", "The learned potential PET-OMat, screening and relaxations of candidate slabs, 3 runs (at most 128 atoms): from 21 s (1 face) to 30 s (7 faces) on 16 vCPUs, summing to 73 s.", "Our DFT code, r²SCAN relaxation in a fixed cell (12 atoms, 49 k-points, cell with vacuum, 4 steps): 19 s on 4 vCPUs (Intel Xeon).", "Our DFT code, r²SCAN relaxation in a fixed cell, 5 runs (cell with vacuum): from 8 s (18 atoms, 49 k-points, 3 steps) to 53 s (56 atoms, 16 k-points, 5 steps) on 16 vCPUs (Intel Xeon), summing to 2.5 min.", "Our DFT code, r²SCAN single point, 7 runs: from 7 s (12 atoms, 25 k-points, cell with vacuum) to 40 s (28 atoms, 16 k-points, cell with vacuum) on 4 vCPUs (Intel Xeon), summing to 2.4 min.", "Our DFT code, r²SCAN single point, 5 runs (cell with vacuum): from 13 s (40 atoms, 9 k-points) to 66 s (38 atoms, 36 k-points) on 16 vCPUs, summing to 2.9 min.", "Our DFT code, r²SCAN single point with band energies, 3 runs (cell with vacuum): from 8 s (18 atoms, 81 k-points, bands at 28 k-points) to 89 s (38 atoms, 36 k-points, bands at 26 k-points) on 16 vCPUs (Intel Xeon), summing to 2.4 min.", "Our DFT code, r²SCAN single point with band energies, 2 runs (2 atoms, bands at 1 k-point): 5 s (8×8×8 k-mesh) and 5 s (9×9×9 k-mesh) on 4 vCPUs (Intel Xeon).", "Our DFT code, HSE06 single point with band energies (2 atoms, 8×8×8 k-mesh, bands at 1 k-point): 10 s on 16 vCPUs (AMD EPYC).", "Our DFT code, HSE06 single point, 3 runs (cell with vacuum): from 33 s (12 atoms, 25 k-points) to 18 min (40 atoms, 9 k-points) on 16 vCPUs, summing to 23 min.", "Together these used 8.7 vCPU-hours.", "These runs were for 3 cuts of its faces together."]}}